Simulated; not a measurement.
{"formula": "HfCo2Ga3", "space_group": "P6/mmm", "property": "optical response and colour of a metal", "method": {"name": "r²SCAN", "program": "dft", "known_error": "In our tests on 21 metals, its reflectance near 633 nm missed the measured one by 4 percentage points in the median, but by 19 to 28 in copper, TiN and AuAl₂, and in an earlier test by 38 in VN."}, "notes": ["The spectrum is that of independent particles, without local fields or spin–orbit coupling. The free electrons' damping isn't calculated, but taken as 0.1 eV. The transitions between bands are smeared by 0.1 eV, and their lifetimes, which would smooth peaks and dips, are left out.", "A reflectance is a flat surface's at normal incidence, and the colour is that of its mirror reflection in daylight. They and ε are means over polarisations. The film is free-standing and has that mean ε, and the sunlight is AM1.5G. The sphere is far smaller than the wavelength, and a value for a range is a mean over photon energy. The dip is the lowest clear local minimum from 390 to 750 nm, and its place is only rough.", "These are the figures of the magnetic order that is given, and can change much with that order. The plasma energy and colour can be far off if the moments are false. Its magnetic order, with its orbitals, has less symmetry than the structure, and so adds to any difference between polarisations. Domains, or warmth, would average that part out.", "The lowest plasmon is taken as the first energy at which ε₁ rises through zero with an ε₂ under 2, or under 5 if that zero is sharp. The strongest peak of energy loss can lie far higher. Over 8 eV ε₁ often grazes zero, so the plasmon can be many eV wide, and another zero could have counted. Its energy hasn't been tested against measurement.", "The remaining notes are on the crystal's structure and ground state.", "r²SCAN puts the magnetic metals Cr, Fe and Co too low in energy beside many of their compounds, so one that has been made can seem unstable, most of all where that element is among its competing phases."], "caution": "The crystal's structure or ground state is in some doubt; see the notes after the results.", "structure": {"cell": {"a": 4.992, "c": 3.915}, "sites": [["Hf", "1a", 0, 0, 0], ["Co", "2c", "1/3", "2/3", 0], ["Ga", "3g", 0.5, 0, 0.5]], "relaxed_in": "r²SCAN", "starting_structure": "a calculated one from the Alexandria database"}, "values": {"unscreened_plasma_energy_of_free_electrons_eV": 2.43, "least_unscreened_plasma_energy_over_polarisations_eV": 1.7, "polarisation_of_plasmon_and_onset": "along c", "lowest_plasmon_eV": 16.65, "interband_onset_eV": null, "reflectance_percent": {"450 nm": 42, "550 nm": 44, "633 nm": 51, "650 nm": 52}, "permittivity_at_633_nm": {"ε1": 0.17, "ε2": 18}, "dip_in_reflectance": {"wavelength_nm": 470, "reflectance_percent": 40}, "interband_ε2": {"0.5 eV": 51, "0.75 eV": 36, "1 eV": 30, "1.25 eV": 30, "1.5 eV": 28, "2 eV": 17, "3 eV": 13, "5 eV": 13}, "colour_CIELAB": {"L*": 73, "a*": 5, "b*": 4, "C*": 7}, "sunlight_absorbed_by_an_opaque_piece_percent": 47, "daylight_through_a_10_nm_film_percent": 32, "width_of_hyperbolic_range_eV": 0.0, "absorption_of_a_small_sphere_in_water_um2_per_um3": {"400 to 700 nm": 14, "700 to 1350 nm": 5.0}, "mean_interband_ε2_from_800_to_2500_nm": 33}, "ground_state": {"method": "r²SCAN", "program": "dft", "energy_above_hull_meV_per_atom": 99, "magnetic_order": "antiferromagnetic", "kind_of_order_is_decided_in_this_method": false}, "notes_on_the_results": {"notes": ["The free electrons' plasma energy is 2.43 eV (1.7 across c and 3.5 along c). The plasmon is given for light polarised along c, where the crystal conducts best. That polarisation's ε₁ first rises through zero at 1.26 eV, but with an ε₂ of 18 that is too damped to count as a plasmon. The lowest zero that is sharp, or has little loss, is the plasmon at 16.65 eV.", "Up to 8 eV, the mean ε₂ of the transitions between bands has local peaks of 15 at 3.5 eV and 14 at 4.8 eV. For light polarised along c, the ε₂ of the transitions between bands is already over 1 at 0.3 eV, the lowest energy that is looked at, so no onset is given. A clear window, in which it stays under 1 just above the plasmon, is looked for only where the plasmon lies under 5 eV.", "At 633 nm, by axis, ε is 0.59 + 17i across c and −0.67 + 18i along c. Depending on the polarisation, it reflects 51% across c and 53% along c, a contrast of 3 points by the unrounded values.", "Between 0.5 and 5 eV, a small sphere of it in water absorbs with its most prominent peak at 4.09 eV, where its cross-section for each volume is 33 μm² per μm³ and ε is −2.5 + 11i for the polarisation that absorbs most. The sphere's plasmon needs ε₁ near −3.5 and a small ε₂.", "From 0.3 eV, the lowest energy that is looked at, to 1.26 eV, ε₁ is negative for one polarisation and positive for another, and that is the widest of several such stretches. But to count as hyperbolic it has to be larger in size than ε₂ in both, and no such range is 0.05 eV wide. Within that stretch it comes nearest at 0.84 eV, where ε is 20 + 33i across c and −22 + 36i along c.", "The remaining notes are on the crystal's structure and ground state.", "The magnetic order is undecided, since the lowest states are too close to rank with confidence. DFT often gives a metal weak moments that the real one lacks, so this one's may not be real."]}, "run_times": {"this_property": ["r²SCAN single point with independent-particle optics (12 atoms, 700 k-points, 183 bands, k·p interpolation between the k-points, spin-polarised): 3.1 min on 16 vCPUs (Intel Xeon)."]}}